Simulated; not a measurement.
{"property": "adsorption energy", "adsorbate": "NH2", "adsorbate_name": "amino radical", "adsorbate_formula": "H2N", "surface": "bare Ag(111)", "series": ["Adsorption of NHx on bare Ag(111), changing the number of H", "Adsorption of the radicals CH3, NH2, OH and F on bare Ag(111), changing the element", "Adsorption of NH2 on the close-packed faces of bare metals, changing the metal"], "definition": "The energy of the slab with one adsorbate, less those of the relaxed clean slab and the free adsorbate, so that a negative one means binding. It has no zero-point, thermal or spin–orbit term.", "method": "Plane-wave PAW DFT, with a dipole correction and Gaussian smearing of 0.2 eV, extrapolated to none. r²SCAN+rVV10 relaxed the slabs at a cutoff of 570 eV with a shifted 2×2 mesh, and their energies are single points with a shifted 4×4 mesh. rev-vdW-DF2, vdW-DF2 and RPBE each relaxed the lowest structure and its references again, with no search of its own (so a looser form may be lower in it) and with the slab scaled to its own lattice, at 510 eV (570 for vdW-DF2). The free adsorbate is in a box, at Γ with 0.01 eV of smearing. The DFT code's cutoffs are the middle of a smooth edge, and its single points have its search for lower electronic states. The slab's runs have no spin, and that with the adsorbate was tested for a magnetic state.", "slab": "The slab was cut from the bulk crystal, with 4 atomic layers. The lowest 2 are held at the bulk's places. Its cell has 64 Ag, and one adsorbate on one side, which is 0.87 per nm².", "search": "The learned potential PET-MAD with D3 and another learned potential proposed poses from 208 starts and 24 further moves. DFT took a few steps in 9 trials, and went on to relax 2. The search was for the whole molecule, and didn't look for its reactions, whose products may lie much lower. Starts were put in contact, so a barrier may lie between the gas and a structure here.", "known_errors": "Against 21 measured energies of atoms, CH₃, CO and NO on late transition metals, most at a higher coverage than ours, r²SCAN+rVV10 failed our check. It missed them by 0.55 eV on average (23% of their mean), always binding too strongly, and changes between like cases by 0.14 eV (38%). The other methods' errors in the energies were 20% in rev-vdW-DF2, 8% in vdW-DF2 and 8% in RPBE. For CO and NO alone r²SCAN+rVV10's error was 51%, and it put CO on another site on 4 of 5 metals where it is measured on top. Against the RPA on its own structures, on Cu, Ru, Mo and TiN, r²SCAN+rVV10 bound molecules more strongly by 0.42 eV on average (44%, in 38 cases), and atoms and radicals by 0.45 eV (12%, in 17). rev-vdW-DF2 did so by 21% and 13%. In 70 random cases, two searches that were at least as thorough as this one differed by over 0.05 eV in five (by up to 1.2 eV, or about 50%), and in a sixth only one of them found a minimum with the molecule whole. So a lower structure is missed in a few per cent or more. In 25 cases, 1.3 to 2 times the area moved the energy by 0.02 eV on average (1%), and 0.19 at most. On ten metallic faces two more held layers moved CO's and O's energies by 0.06 eV on average (2%), and by 0.13 at most.", "adsorption_energy_eV": {"r²SCAN+rVV10": -1.9, "rev-vdW-DF2": -1.94, "vdW-DF2": -1.63, "RPBE": -1.43}, "agreement": "The 4 functionals agree on the sign. They span 0.51 eV, or 27% of r²SCAN+rVV10's value.", "in_r²SCAN+rVV10": {"geometry": {"about": "A bond here is a distance within 0.4 Å of the sum of two covalent radii, or 0.3 Å with H.", "binding": "Its N is bonded to 2 Ag of the surface.", "bonds_to_the_surface": {"adsorbate N (which had bonds to 2 H) to surface Ag": {"ang": [2.21, 2.21], "bond_index_ICOBI": [0.28, 0.28]}}, "height_of_its_lowest_N_over_the_outermost_Ag_ang": 1.7, "its_most_changed_bonds_free_and_adsorbed_ang": {"N–H": [[1.026, 1.015], [1.026, 1.015]]}, "angles_free_and_adsorbed_deg": {"at its bonded N": [[102.8], [106.1]]}, "largest_move_in_the_slab_but_for_H_ang": {"Ag": 0.11}, "shortest_distance_to_its_periodic_images_ang": 10.16}, "parts_of_the_energy_eV": {"straining_the_slab": 0.09, "straining_the_adsorbate": 0.02, "joining_the_two_in_those_shapes": -2.01}, "rVV10's_term_within_the_whole_eV": -0.16, "bader_charges_e": {"net_on_the_adsorbate's_atoms": -0.43, "at_its_closest_bonds_before_and_after": {"adsorbate N (which had bonds to 2 H)": [-0.67, -1.14], "surface Ag": [-0.02, 0.16]}}, "dipole_of_the_free_adsorbate_debye": 1.77, "work_function_clean_and_covered_eV": [4.51, 4.32], "d_band_centre_of_the_clean_site_from_the_fermi_level_eV": {"Ag": -4.39}, "moments_muB": {"free_adsorbate": 1.0, "clean_slab": 0.0, "slab_with_the_adsorbate": 0.0, "of_which_on_the_adsorbate_by_hirshfeld": 0.0}, "vibrations": {"about": "Harmonic and unscaled. The slab is fixed. Modes against the surface are rough, and those under 100 cm⁻¹ aren't listed.", "free_per_cm": [3455, 3361, 1531], "adsorbed_per_cm": [3553, 3456, 1535, 572, 533, 490, 370, 270, 102], "change_of_zero_point_energy_on_adsorption_eV": 0.16}, "structure": {"about": "In Å, from the slab's nearest atom, with z along the outward normal.", "cell_ang": [[11.53, 0.0, 0.0], [-5.765, 9.985, 0.0], [0.0, 0.0, 24.0]], "adsorbate": ["N -0.79 -1.28 1.62", "H -0.10 -1.68 2.24", "H -1.50 -0.87 2.21"], "nearest_atoms_of_the_slab": ["Ag 0.00 0.00 0.00", "Ag -1.51 -2.61 0.00", "Ag -2.99 -0.02 -0.14", "Ag 1.46 -2.58 -0.15", "Ag -1.49 2.46 -0.10", "Ag -4.39 -2.55 -0.10", "Ag -0.05 -1.71 -2.40", "Ag 2.86 -0.05 -0.09", "Ag -0.03 -5.07 -0.09", "Ag -1.47 0.77 -2.41"]}}, "as_the_other_functionals_relaxed_it": {"rev-vdW-DF2": {"lattice_longer_by_percent": 0.8, "bond_from_its_N_to_Ag_ang": 2.22}, "vdW-DF2": {"lattice_longer_by_percent": 6.2, "bond_from_its_N_to_Ag_ang": 2.28}, "RPBE": {"lattice_longer_by_percent": 3.3, "bond_from_its_N_to_Ag_ang": 2.25}}, "orbital_levels_from_the_vacuum_eV": {"about": "An empty level within 1.2 eV of the vacuum is left out.", "r²SCAN+rVV10": {"free_adsorbate": {"highest_filled": -7.51, "lowest_empty": -3.56}}}, "runs_below": "They are those on the slab with its adsorbate, and any that ran out of memory. The references' had like inputs, and are left out with their warnings. The first steps were stopped after six on purpose, which the DFT code can call a failure.", "run_times": ["relaxations with a learned potential, and not DFT (67 atoms): 4 s on one shared H100.", "search for poses with the learned potential PET-MAD-S 1.6.0 and D3 (67 atoms): 411 s on 16 vCPUs (AMD EPYC).", "r²SCAN+rVV10 first steps from several poses in the DFT code, 3 runs (67 atoms): 271 to 1,322 s each on 8 vCPUs (AMD EPYC, Intel Xeon).", "r²SCAN+rVV10 relaxation (67 atoms): 165 s on 8 vCPUs (AMD EPYC).", "r²SCAN+rVV10 forces at displaced structures, for vibrations, in the DFT code (67 atoms): 1,054 s on 8 vCPUs (AMD EPYC).", "r²SCAN+rVV10 single point (67 atoms): 429 s on 32 vCPUs (AMD EPYC).", "rev-vdW-DF2 relaxation (67 atoms): 126 s on 8 vCPUs (Intel Xeon).", "rev-vdW-DF2 single point (67 atoms): 64 s on 16 vCPUs (AMD EPYC).", "vdW-DF2 relaxation (67 atoms): 206 s on 8 vCPUs (Intel Xeon).", "vdW-DF2 single point (67 atoms): 126 s on 16 vCPUs (AMD EPYC).", "RPBE relaxation (67 atoms): 156 s on 8 vCPUs (Intel Xeon).", "RPBE single point (67 atoms): 149 s on 16 vCPUs (Intel Xeon)."]}